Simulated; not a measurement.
{"formula": "Mo2BC", "space_group": "Cmcm", "property": "sound speeds, the Debye temperature, and rough estimates of the thermal conductivity", "method": {"name": "Christoffel's equation for sound, starting from the crystal as relaxed in revPBE", "program": "dft", "run_in": "revPBE", "by_quantity": ["Debye temperature, longitudinal speed of sound, transverse speed of sound: revPBE, from the elastic constants"], "in_general": "The elastic constants, from strained cells in the ground state's own method, give the speeds and the Debye temperature. Cahill's model gives the conductivity of a glass, and Slack's formula a rough one for the crystal, with no scattering calculated and the anharmonicity guessed from Poisson's ratio. In our test on 51 measured crystals, with r²SCAN's elastic constants, Slack's was typically off by a factor of 2.6, either way. The ground state's own program gives the stresses. Our own scripts fit the elastic constants to them, and apply the published formulas."}, "values": {"longitudinal_sound_speed_of_a_polycrystal_in_km/s": 8.07, "shear_sound_speed_of_a_polycrystal_in_km/s": 4.64, "Debye_mean_of_the_sound_speeds_in_km/s": 5.14, "highest_sound_speed_in_any_direction_in_km/s": 8.53, "lowest_sound_speed_in_any_direction_in_km/s": 4.34, "acoustic_impedance_of_a_polycrystal_in_MRayl": 68.4, "Debye_temperature_from_the_elastic_constants_in_K": 699, "least_lattice_thermal_conductivity_at_300_K_by_Cahill's_model_in_W/(m_K)": 1.48, "lattice_thermal_conductivity_at_300_K_by_Slack's_formula_in_W/(m_K)": null}, "structure": {"cell": {"a": 3.115, "b": 17.537, "c": 3.079}, "sites": [["Mo", "4c", 0, 0.0719, 0.25], ["Mo", "4c", 0, 0.3144, 0.25], ["B", "4c", 0, 0.4719, 0.25], ["C", "4c", 0, 0.1912, 0.25]], "relaxed_in": "revPBE", "starting_structure": "a calculated one from the Materials Project"}, "notes_on_the_results": {"notes": ["Sound, from the elastic constants by the DFT code's revPBE: in a polycrystal 8.07 km/s lengthwise and 4.64 in shear, from a bulk modulus of 309 GPa, a shear modulus of 183 GPa and a density of 8.48 g/cm³. Its acoustic impedance is 68.4 MRayl.", "The three waves' speeds in km/s are 7.77, 5.41 and 4.53 along a; 7.95, 4.53 and 4.47 along b; 8.03, 5.41 and 4.47 along c. Over all directions they range from 4.34 to 8.53.", "Debye temperature: 699 K, from a mean speed of 5.14 km/s, which is over the single crystal's directions and weights the slowest waves most.", "Cahill's model gives 1.48 W/(m K) at 300 K for the conductivity that its lattice would have as a glass, which is roughly the least that it could have.", "In revPBE it is a metal, whose electrons carry and scatter heat, so Slack's estimate is left out."]}, "run_times": {"this_calculation": ["revPBE relaxation in a fixed cell for the elastic constants, 6 runs (8 atoms, 22×22×22 k-mesh): from 79 s (5 steps) to 2.5 min (6 steps) on 16 vCPUs (AMD EPYC), summing to 11 min."]}}